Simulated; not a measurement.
{"material": "amorphous Si₅₃Y₂₄Sr₁₇La₆ oxynitride with 18% N", "family": "silicate glasses and oxynitrides", "design": {"base": "Si", "second": "Sr", "second_percent": 17, "third": "Y", "third_percent": 24, "fourth": "La", "fourth_percent": 6, "nitrogen": 18}, "nominal_atomic_percent": {"La": 2.36, "N": 10.92, "O": 49.73, "Si": 20.86, "Sr": 6.69, "Y": 9.44}, "method": "One cell of this glass, which learned potentials quenched from the melt and DFT then relaxed. One cell's values scatter about the glass's. Springs kept the hot anions from pairing. So fast a quench leaves more disorder than a real glass has, and the composition may really crystallise or unmix. VASP then calculated the cells in r²SCAN+rVV10 at one k-point, without spin. A cell counts as relaxed if no force is over 0.15 eV/Å. A learned potential proposes how the ions follow a strain or a field, and directions in which it slides are pinned. That can leave one cell's modulus a fifth too high. The moduli are Voigt's averages, an upper bound. Neighbours are counted within 1.32 times the cation's usual distance to its three nearest anions, and their means are over the cations. The mean bond length averages each kind of bond's median. The formation energy is from the elements' crystals and molecules, whose runs had their own cutoff and k-meshes, with no correction. The electrons' responses are plain r²SCAN's. The spectrum is of independent electrons on a finer mesh, with the empty bands raised by HSE06's shift. Tauc's line is fitted where α is 30,000 to 200,000 per cm, and no gap is given where it ends well below the cells' lowest transitions. The index is at 633 nm, from ε∞ in a finite field, with that spectrum's dispersion.", "check_against_measurements": {"summary": "Against measurements on dense films and bulk glasses of oxides and oxynitrides, this method's mean error, and its root-mean-square error in a change, were: density 1% low and 5% (45 cases); Young's modulus 18% low and 21% (29 cases); index 1% high and 3% (34 cases); dielectric constant κ 3% low and 37% (76 cases); Tauc gap 13% low and 23% (31 cases, and 1 with no value). Over amorphous materials of all sorts, they were 1% high and 2% for 50 bond lengths, and 1% high and 13% for 53 coordination numbers. No formation energy or thermal conductivity was compared.", "properties": {"density": {"bar": "met", "least_change_taken_as_resolved": "12%"}, "Young's modulus": {"bar": "missed, with an error in a change of 21% (23% among films), against a bar of 11% and 64% for predicting no change", "least_change_taken_as_resolved": "26%"}, "refractive index": {"bar": "missed, with an error in a change of 4.1% among films, against a bar of 3.5% and 19% for predicting no change", "least_change_taken_as_resolved": "7%"}, "dielectric constant κ": {"bar": "missed, with an error in a change of 37% (45% among films), against a bar of 15% and 90% for predicting no change", "least_change_taken_as_resolved": "57%"}, "Tauc gap": {"bar": "missed, with an error in a change of 23%, against a bar of 9% and 39% for predicting no change", "least_change_taken_as_resolved": "26%"}, "mean bond length": {"bar": "missed, with an error in a change of 2.7% among films, against a bar of 2% and 22% for predicting no change", "least_change_taken_as_resolved": "4%"}, "mean coordination number": {"bar": "missed, with an error in a change of 13% (15% among films), against a bar of 10% and 69% for predicting no change", "least_change_taken_as_resolved": "17%"}}}, "atoms_in_the_cell": {"La": 2, "N": 11, "O": 49, "Si": 21, "Sr": 7, "Y": 9}, "density_g_per_cm3": 3.848, "youngs_modulus_gpa": 77.697, "mean_coordination": 5.333, "mean_bond_length_angstrom": 2.185, "formation_energy_ev_per_atom": -2.918, "static_dielectric_constant": 11.475, "refractive_index": 1.788, "tauc_gap_ev": 4.907, "bulk_modulus_gpa": 63.139, "shear_modulus_gpa": 30.001, "electronic_dielectric_constant": 3.126, "hse06_gap_between_levels_at_gamma_ev": 4.251, "failures": [], "structure_from_the_learned_potential": {"cubic_cell_side_angstrom": 11.217, "positions_angstrom": {"La": [[4.81, 8.911, 1.785], [4.114, 5.247, 2.838]], "N": [[9.121, 3.564, 7.524], [4.79, 6.81, 8.3], [2.034, 3.914, 4.085], [5.932, 6.945, 10.871], [3.187, 4.147, 8.442], [7.033, 7.424, 2.275], [1.652, 5.877, 10.105], [4.527, 3.087, 3.751], [11.016, 6.842, 0.751], [9.495, 5.725, 2.886], [2.53, 6.906, 1.511]], "O": [[9.933, 1.694, 9.36], [10.704, 3.914, 5.358], [9.106, 0.207, 3.923], [10.175, 7.218, 9.403], [7.696, 8.945, 0.207], [0.485, 7.377, 3.331], [7.482, 6.121, 8.214], [3.284, 7.308, 3.96], [9.795, 2.529, 2.548], [6.345, 7.155, 6.028], [3.513, 1.21, 6.841], [6.475, 1.992, 5.376], [2.706, 6.117, 6.756], [1.375, 8.41, 10.605], [2.169, 9.331, 2.732], [6.904, 2.126, 2.78], [2.527, 10.734, 10.538], [5.966, 4.835, 1.278], [9.293, 0.484, 1.113], [0.016, 5.342, 7.288], [8.448, 6.274, 0.041], [0.937, 1.391, 0.288], [2.129, 10.301, 5.98], [5.985, 4.286, 9.792], [6.377, 0.508, 9.211], [2.493, 3.158, 10.696], [4.409, 10.906, 1.445], [0.175, 0.29, 2.733], [10.121, 4.658, 10.335], [0.591, 10.958, 8.211], [9.567, 8.568, 2.308], [8.24, 8.642, 4.476], [8.051, 3.045, 0.095], [5.27, 4.887, 6.869], [8.523, 10.019, 8.842], [2.65, 1.079, 4.297], [2.387, 9.028, 8.288], [2.677, 2.234, 2.003], [4.596, 10.6, 5.055], [6.953, 10.078, 2.692], [0.545, 2.522, 7.55], [9.062, 5.973, 6.005], [3.904, 5.132, 11.097], [6.976, 10.491, 6.83], [6.107, 9.021, 8.81], [0.224, 8.683, 6.8], [6.759, 4.418, 3.993], [4.008, 8.584, 10.332], [0.616, 3.814, 1.207]], "Si": [[10.04, 6.233, 10.7], [10.274, 2.509, 8.07], [1.224, 9.858, 7.311], [3.327, 0.248, 5.562], [6.144, 2.853, 4.038], [6.165, 6.233, 7.338], [10.353, 7.048, 2.329], [2.766, 4.633, 10.015], [2.084, 7.717, 2.914], [2.589, 9.282, 9.945], [5.278, 7.858, 9.563], [7.015, 10.441, 8.472], [2.965, 2.585, 3.673], [1.456, 6.907, 0.218], [9.908, 4.725, 6.515], [3.889, 5.457, 7.676], [7.338, 7.427, 0.553], [7.949, 8.791, 2.852], [1.686, 2.727, 0.801], [9.853, 0.845, 2.63], [5.507, 5.232, 10.993]], "Sr": [[5.549, 2.306, 7.622], [6.742, 0.694, 0.684], [4.114, 8.36, 6.063], [9.876, 9.788, 10.698], [8.719, 8.172, 7.281], [10.96, 9.72, 4.307], [2.157, 1.368, 8.971]], "Y": [[8.105, 4.361, 9.459], [7.742, 6.358, 4.37], [2.192, 11.202, 1.624], [0.896, 6.972, 8.27], [7.0, 11.132, 4.767], [7.888, 4.021, 2.004], [10.125, 2.468, 0.16], [1.587, 4.066, 6.321], [11.122, 4.167, 3.273]]}}, "structure_relaxed_by_dft": {"cubic_cell_side_angstrom": 11.158, "positions_angstrom": {"La": [[4.814, 8.735, 1.76], [4.145, 5.237, 2.961]], "N": [[9.002, 3.437, 7.474], [4.748, 6.768, 8.213], [2.056, 3.892, 4.032], [5.922, 6.878, 10.791], [3.131, 4.159, 8.357], [7.032, 7.383, 2.246], [1.701, 6.014, 9.997], [4.522, 3.046, 3.773], [11.005, 6.814, 0.73], [9.433, 5.69, 2.835], [2.587, 6.942, 1.519]], "O": [[9.832, 1.583, 9.361], [10.644, 3.732, 5.302], [9.086, 0.237, 3.952], [10.186, 7.179, 9.286], [7.626, 8.951, 0.184], [0.51, 7.231, 3.342], [7.434, 6.066, 8.128], [3.354, 7.384, 3.944], [9.725, 2.556, 2.538], [6.32, 7.122, 5.95], [3.18, 1.639, 6.639], [6.464, 2.031, 5.448], [2.666, 6.093, 6.606], [1.412, 8.562, 10.719], [1.987, 9.317, 2.837], [6.899, 2.059, 2.856], [2.714, 10.777, 10.42], [5.913, 4.785, 1.292], [9.236, 0.493, 1.135], [0.092, 5.015, 7.318], [8.45, 6.286, 11.144], [0.939, 1.363, 0.27], [1.964, 10.47, 6.096], [5.939, 4.232, 9.729], [6.268, 0.505, 9.057], [2.328, 3.208, 10.541], [4.378, 10.751, 1.55], [0.193, 0.359, 2.734], [10.104, 4.625, 10.257], [0.47, 10.679, 8.476], [9.565, 8.534, 2.274], [8.3, 8.545, 4.457], [7.994, 3.044, 0.095], [5.212, 4.861, 6.761], [8.471, 9.997, 8.787], [2.593, 1.032, 4.127], [2.391, 8.967, 8.245], [2.746, 2.26, 1.899], [4.494, 10.727, 5.31], [6.942, 10.015, 2.739], [0.378, 2.177, 7.37], [9.134, 5.878, 6.009], [3.862, 5.068, 11.03], [7.002, 10.343, 6.73], [6.068, 8.952, 8.714], [0.219, 8.619, 6.732], [6.723, 4.409, 4.0], [3.999, 8.51, 10.279], [0.597, 3.79, 1.219]], "Si": [[10.049, 6.215, 10.602], [10.088, 2.299, 7.989], [1.145, 9.787, 7.378], [3.154, 0.416, 5.563], [6.131, 2.84, 4.082], [6.116, 6.193, 7.254], [10.323, 7.003, 2.296], [2.72, 4.681, 9.919], [2.083, 7.702, 2.935], [2.62, 9.296, 9.896], [5.252, 7.79, 9.489], [6.964, 10.376, 8.375], [2.967, 2.562, 3.578], [1.501, 6.984, 0.217], [9.895, 4.549, 6.488], [3.821, 5.45, 7.551], [7.33, 7.413, 0.52], [7.954, 8.733, 2.847], [1.67, 2.725, 0.764], [9.806, 0.879, 2.643], [5.463, 5.176, 10.943]], "Sr": [[5.43, 2.383, 7.628], [6.73, 0.595, 0.707], [4.145, 8.435, 6.089], [9.946, 9.855, 10.538], [8.676, 8.149, 7.219], [10.949, 9.685, 4.283], [1.999, 1.354, 8.97]], "Y": [[8.068, 4.351, 9.399], [7.791, 6.308, 4.379], [2.195, 11.132, 1.648], [0.885, 6.81, 8.043], [6.994, 11.151, 4.74], [7.84, 3.982, 2.013], [10.059, 2.472, 0.17], [1.638, 3.7, 6.282], [11.088, 4.187, 3.274]]}}, "run_times": ["melt and quench on the learned potential PET-MAD-S 1.6 (with VASP's single points, to correct its pressure), 6 runs (99 to 104 atoms): 5,600 to 6,620 s each on 4 vCPUs (AMD EPYC).", "r²SCAN+rVV10 relaxation in VASP, 6 runs (99 to 104 atoms): 480 to 1,334 s each on 16 vCPUs (AMD EPYC).", "r²SCAN response to a field in VASP, 4 runs (99 to 104 atoms): 1,636 to 2,183 s each on 16 vCPUs (AMD EPYC, Intel Xeon).", "r²SCAN+rVV10 force constants in VASP, 4 runs (99 to 104 atoms): 671 to 975 s each on 16 vCPUs (AMD EPYC).", "r²SCAN+rVV10 elastic constants in VASP, 6 runs (99 to 104 atoms): 878 to 1,737 s each on 16 vCPUs (AMD EPYC, Intel Xeon).", "HSE06 levels in VASP, 4 runs (99 to 104 atoms): 270 to 319 s each on 16 vCPUs (AMD EPYC, Intel Xeon).", "r²SCAN optical spectrum in VASP, 4 runs (99 to 104 atoms): 535 to 1,151 s each on 16 vCPUs (AMD EPYC)."]}